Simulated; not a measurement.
{"formula": "C8H10Li4O13", "space_group": "C222_1", "property": "refractive index and optical absorption", "method": {"name": "r²SCAN+rVV10 by independent particles, moved to HSE06's gap, without excitons, local fields, phonons or spin–orbit coupling", "program": "dft", "known_error": "In our tests on 54 crystals with direct gaps over 1.2 eV, it missed the refractive index measured below the gap by 3% on average, while Abbe numbers were about a quarter too high, and absorption near the edge was often only half the measured."}, "notes": ["Local fields, which are strong in a molecule or a molecular ion, would lower the index most along its bonds, and can halve the birefringence, though they hardly changed a carbonate's.", "The onsets share the error of HSE06's gap. In our tests on 19 crystals other than halides to which it gave over 6 eV, HSE06 missed the measured gap, mostly an edge of absorption, by 0.65 eV on average, and was usually too narrow.", "Coordinates of k are in the reciprocal axes of the conventional cell.", "The remaining notes are on the crystal's structure and ground state.", "The gap in r²SCAN+rVV10 is typically 20 to 30% too narrow, by our tests."], "values": {"refractive_index_at_long_wavelengths": 1.56, "electronic_permittivity": 2.45, "refractive_index_at_589_nm": 1.58, "refractive_index_at_589_nm_by_polarisation": {"along a": 1.59, "along b": 1.62, "along c": 1.52}, "birefringence_at_long_wavelengths": 0.1, "birefringence_at_589_nm": 0.103, "abbe_number": 62, "onset_of_direct_absorption_at_1_per_μm_eV": 6.44, "onset_above_band_gap_eV": 0.14, "onset_of_direct_absorption_at_10_per_μm_eV": 6.91, "direct_absorption_at_589_nm_per_μm": 0, "efficiency_of_an_ideal_solar_cell_0.5_μm_thick_by_direct_absorption_percent": 0.0}, "structure": {"cell": {"a": 5.538, "b": 9.275, "c": 24.371}, "sites": [["Li", "8c", 0.1646, 0.2378, 0.3043], ["Li", "8c", 0.2562, 0.2124, 0.5327], ["H", "8c", 0.0342, 0.439, 0.9374], ["H", "8c", 0.1177, 0.4249, 0.231], ["H", "8c", 0.1358, 0.4636, 0.6638], ["H", "8c", 0.2333, 0.0911, 0.9207], ["H", "8c", 0.2796, 0.2586, 0.1619], ["C", "8c", 0.0003, 0.033, 0.6765], ["C", "8c", 0.0458, 0.0614, 0.4408], ["C", "8c", 0.1849, 0.0599, 0.1468], ["C", "8c", 0.1971, 0.0242, 0.0847], ["O", "4b", 0, 0.3618, 0.25], ["O", "8c", 0.039, 0.1669, 0.8223], ["O", "8c", 0.0626, 0.177, 0.4674], ["O", "8c", 0.125, 0.3893, 0.5599], ["O", "8c", 0.1278, 0.207, 0.1533], ["O", "8c", 0.1813, 0.0287, 0.3029], ["O", "8c", 0.2174, 0.0252, 0.5682]], "relaxed_in": "r²SCAN+rVV10", "starting_structure": "a measured one from the Crystallography Open Database"}, "ground_state": {"method": "r²SCAN+rVV10", "program": "dft", "energy_above_hull_meV_per_atom": 118, "magnetic_order": "none"}, "notes_on_the_results": {"notes": ["Every transition is moved up by 1.33 eV, which makes the least direct gap 6.44 eV, as in HSE06. The band gap in HSE06 is 6.31 eV, and without phonons nothing is absorbed between the two.", "The transition across r²SCAN+rVV10's least direct gap, at the zone-boundary point k = (0.5, 0.5, 0), is weak: its Kane energy 2|p|²/m is 0.15 eV, as a mean over polarisations (0.03 along a, 0.01 along b and 0.39 along c). That is summed over the 2 transitions within about 0.03 eV of the lowest. The first transition at that point whose mean Kane energy is 1 eV or more lies 1.47 eV higher.", "The polarisations' onsets lie close together: their spread, from where one reaches 1 per μm to where all do, is 0.05 eV.", "Up to 13 eV, the mean ε₂, smoothed by 0.1 eV, has peaks of 2.9 at 8.3 eV, 1.3 at 10.3 eV and 2.0 at 11.0 eV."]}, "run_times": {"this_property": ["HSE06 single point with band energies (70 atoms, 12 k-points, bands at 4 k-points): 70 s on 16 vCPUs (AMD EPYC).", "r²SCAN+rVV10 single point with independent-particle optics (70 atoms, 32 k-points, 16-point k-mesh for the optics, 291 bands, k·p interpolation between the k-points): 59 s on 16 vCPUs (AMD EPYC).", "r²SCAN+rVV10 single point with independent-particle optics (70 atoms, 32 k-points, 1 k-point for the optics, 109 empty bands): 39 s on 16 vCPUs (AMD EPYC).", "Together these used 45 vCPU-minutes."]}}